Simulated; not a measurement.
{"formula": "ScRhTe", "space_group": "F-43m", "property": "Seebeck coefficient against doping and temperature", "of": {"carriers": "electrons"}, "method": {"name": "Boltzmann equation at a constant relaxation time, on HSE06's bands with spin–orbit coupling, as our own script fitted them to its levels and r²SCAN's", "program": "The DFT code and BoltzTraP2 26.3.1", "known_error": "In our tests on 16 doped crystals with gaps under 1 eV in r²SCAN, it missed 66 measured coefficients by 20 μV/K in the median, and nine in ten by under 70."}, "notes": ["BoltzTraP2 interpolated the bands from 121 k-points that symmetry leaves distinct, and misses further points near the edges by about 1 meV.", "Each mass is that of one parabolic band with as many electrons and the same conductivity or Seebeck coefficient. Those are of the electrons alone, and count the undoped crystal's own among them.", "While one sign of carrier conducts, the coefficient depends on how the relaxation time changes with energy, and not on its length. The second set of values has scattering in proportion to the density of states, which in doped crystals missed measurements by more, nearly always falling short, and sometimes had the wrong sign.", "The highest power factor is sought among the dopings of 10¹⁷ to 10²¹ per cm³ that give the coefficient the carriers' own sign, and leave the Fermi level within 0.5 eV of the gap.", "Doping only moves the Fermi level in the static crystal's bands, which is crude at 10²¹ per cm³. Phonon drag and polarons are left out, and whether the crystal can be so doped or so heated isn't calculated."], "caution": "Some of these results are doubtful; see the notes after them.", "values": {"net_doping_per_cm3": [1e+18, 1e+19, 1e+20, 1e+21], "seebeck_coefficient_microvolt_per_K": {"300 K": [-552, -359, -183, -48], "600 K": [-652, -455, -260, -97], "900 K": [-532, -508, -314, -140]}, "seebeck_coefficient_with_scattering_by_density_of_states_microvolt_per_K": {"300 K": [-431, -246, -122, -9], "600 K": [-568, -373, -193, -35], "900 K": [-108, -422, -240, -67]}, "conductivity_over_relaxation_time_1e18_per_ohm_m_s": {"300 K": [0.044, 0.45, 5.0, 50], "600 K": [0.05, 0.5, 5.1, 46], "900 K": [0.058, 0.47, 4.7, 42]}, "undoped_seebeck_coefficient_microvolt_per_K": {"600 K": 214, "900 K": 125}, "undoped_seebeck_coefficient_with_scattering_by_density_of_states_microvolt_per_K": {"600 K": 663, "900 K": 450}, "undoped_conductivity_over_relaxation_time_1e18_per_ohm_m_s": {"600 K": 0.00099, "900 K": 0.038}, "undoped_carriers_of_each_sign_per_cm3": {"600 K": 7000000000000000.0, "900 K": 3e+17}, "fermi_level_above_the_conduction_band_bottom_eV": {"300 K": [-0.08, -0.02, 0.06, 0.24], "600 K": [-0.23, -0.11, 0.02, 0.22], "900 K": [-0.41, -0.23, -0.05, 0.19]}, "conductivity_mass_in_electron_masses": {"300 K": [0.64, 0.63, 0.56, 0.56], "600 K": [0.57, 0.56, 0.56, 0.61], "900 K": [0.6, 0.6, 0.6, 0.67]}, "seebeck_mass_in_electron_masses": {"300 K": [1.6, 1.6, 1.8, 1.6], "600 K": [1.7, 1.7, 1.7, 1.7], "900 K": [1.8, 1.8, 1.8, 1.8]}, "highest_power_factor_over_relaxation_time_1e10_W_per_m_K2_s": {"300 K": 19, "600 K": 47, "900 K": 82}, "doping_at_that_power_factor_per_cm3": {"300 K": 2e+20, "600 K": 4e+20, "900 K": 1e+21}, "seebeck_coefficient_at_that_power_factor_microvolt_per_K": {"300 K": -133, "600 K": -145, "900 K": -142}, "gap_of_these_bands_eV": 0.91}, "structure": {"cell": {"a": 6.276}, "sites": [["Sc", "4a", 0, 0, 0], ["Rh", "4c", 0.25, 0.25, 0.25], ["Te", "4b", 0.5, 0.5, 0.5]], "relaxed_in": "r²SCAN", "starting_structure": "a calculated one from the Materials Project"}, "ground_state": {"method": "r²SCAN", "program": "dft", "energy_above_hull_meV_per_atom": 0, "magnetic_order": "none"}, "notes_on_the_results": {"notes": ["The bands are r²SCAN's, corrected by a fit to HSE06's own levels at 58 k-points. Near the edges the fit misses a point that is left out of it by about 3 meV, on average.", "The bands have a gap of 0.91 eV, against a gap of 0.77 eV in r²SCAN with spin–orbit coupling.", "Within 0.3 eV of their bottom, the conduction bands have minima at Γ (one valley).", "The undoped crystal's own electrons and holes change the coefficient by 10 μV/K or more up to 10¹⁸ per cm³ at 900 K, and the second set's often at heavier doping and lower temperature too. Those values hang on the gap, and on giving electrons and holes the same relaxation time.", "The undoped values hang on the gap, and the coefficient above all on the assumption that electrons and holes have the same relaxation time. At 600 K they hold only for a perfect crystal, since a real one's defects can outnumber so few carriers. At 300 K the gap is too wide for the sums to give them.", "The remaining notes are on the crystal's structure and ground state.", "Without spin–orbit coupling, a narrow gap in r²SCAN of a compound of Sb, Te, Hg or Tl can be too wide as well as too narrow."]}, "run_times": {"this_property": ["r²SCAN+SOC single point with band energies, 5 runs (3 atoms, 7×7×7 k-mesh): from 7 s (bands at 6 k-points) to 12 s (bands at 67 k-points) on 4 vCPUs (AMD EPYC), summing to 46 s.", "Gaussian-process model of a hybrid's correction to the bands, 3 runs: 1 to 2 s each on 4 vCPUs (Intel Xeon), summing to 4 s.", "HSE06+SOC single point with band energies, 2 runs (3 atoms, 5×5×5 k-mesh, light settings): 30 s (bands at 28 k-points) and 32 s (bands at 20 k-points) on 16 vCPUs (AMD EPYC).", "BoltzTraP2, band interpolation and Boltzmann transport (3 atoms, 14 bands, 121 irreducible k-points): 24 s on 4 vCPUs (Intel Xeon).", "BoltzTraP2, band interpolation and search for valleys (3 atoms, 14 bands, 121 irreducible k-points): 34 s on 4 vCPUs (Intel Xeon).", "Together these used 24 vCPU-minutes."]}}